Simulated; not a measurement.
{"material": "amorphous In₆₂Sn₃₈ oxide", "family": "amorphous oxide semiconductors", "design": {"base": "Sn", "second": "In", "second_percent": 62, "third": null, "third_percent": 0, "fourth": null, "fourth_percent": 0}, "nominal_atomic_percent": {"In": 23.05, "O": 62.83, "Sn": 14.13}, "method": "One cell of this glass, which learned potentials quenched from the melt and DFT then relaxed. One cell's values scatter about the glass's. Springs kept the hot anions from pairing. So fast a quench leaves more disorder than a real glass has, and the composition may really crystallise or unmix. VASP then calculated the cells in r²SCAN+rVV10 at one k-point, without spin. A cell counts as relaxed if no force is over 0.15 eV/Å. A learned potential proposes how the ions follow a strain or a field, and directions in which it slides are pinned. That can leave one cell's modulus a fifth too high. The moduli are Voigt's averages, an upper bound. Neighbours are counted within 1.32 times the cation's usual distance to its three nearest anions, and their means are over the cations. The mean bond length averages each kind of bond's median. The formation energy is from the elements' crystals and molecules, whose runs had their own cutoff and k-meshes, with no correction. The electrons' responses are plain r²SCAN's. The spectrum is of independent electrons on a finer mesh, with the empty bands raised by HSE06's shift. Tauc's line is fitted where α is 30,000 to 200,000 per cm, and no gap is given where it ends well below the cells' lowest transitions. The index is at 633 nm, from ε∞ in a finite field, with that spectrum's dispersion.", "check_against_measurements": {"summary": "Against measurements on dense films and bulk glasses of oxides and oxynitrides, this method's mean error, and its root-mean-square error in a change, were: density 1% low and 5% (45 cases); Young's modulus 18% low and 21% (29 cases); index 1% high and 3% (34 cases); dielectric constant κ 3% low and 37% (76 cases); Tauc gap 13% low and 23% (31 cases, and 1 with no value). Over amorphous materials of all sorts, they were 1% high and 2% for 50 bond lengths, and 1% high and 13% for 53 coordination numbers. No formation energy or thermal conductivity was compared.", "properties": {"density": {"bar": "met", "least_change_taken_as_resolved": "12%"}, "Young's modulus": {"bar": "missed, with an error in a change of 21% (23% among films), against a bar of 11% and 64% for predicting no change", "least_change_taken_as_resolved": "26%"}, "refractive index": {"bar": "missed, with an error in a change of 4.1% among films, against a bar of 3.5% and 19% for predicting no change", "least_change_taken_as_resolved": "7%"}, "dielectric constant κ": {"bar": "missed, with an error in a change of 37% (45% among films), against a bar of 15% and 90% for predicting no change", "least_change_taken_as_resolved": "57%"}, "mean bond length": {"bar": "missed, with an error in a change of 2.7% among films, against a bar of 2% and 22% for predicting no change", "least_change_taken_as_resolved": "4%"}, "mean coordination number": {"bar": "missed, with an error in a change of 13% (15% among films), against a bar of 10% and 69% for predicting no change", "least_change_taken_as_resolved": "17%"}}}, "atoms_in_the_cell": {"In": 22, "O": 61, "Sn": 14}, "density_g_per_cm3": 6.885, "youngs_modulus_gpa": 136.043, "mean_coordination": 5.778, "mean_bond_length_angstrom": 2.123, "formation_energy_ev_per_atom": -1.801, "static_dielectric_constant": 15.485, "bulk_modulus_gpa": 132.675, "shear_modulus_gpa": 51.178, "hse06_gap_between_levels_at_gamma_ev": 2.115, "failures": [], "structure_from_the_learned_potential": {"cubic_cell_side_angstrom": 10.767, "positions_angstrom": {"In": [[2.342, 3.252, 3.31], [1.691, 7.726, 4.617], [1.493, 9.776, 8.604], [7.681, 10.501, 2.576], [7.228, 2.246, 10.564], [1.527, 2.729, 9.933], [9.588, 4.969, 9.697], [8.804, 2.532, 4.813], [4.322, 4.252, 0.643], [9.335, 7.423, 7.968], [5.455, 2.395, 3.152], [3.908, 4.561, 6.009], [7.458, 5.113, 1.897], [9.409, 5.737, 4.34], [0.646, 0.092, 3.203], [2.204, 1.648, 6.231], [3.918, 10.481, 3.825], [4.021, 0.491, 0.816], [9.024, 8.073, 1.02], [4.071, 9.192, 6.816], [1.082, 5.671, 1.552], [2.605, 6.274, 9.072]], "O": [[3.068, 5.104, 2.185], [8.552, 1.283, 1.12], [5.956, 3.055, 9.073], [10.721, 8.929, 7.435], [3.816, 2.697, 7.175], [4.744, 4.197, 4.043], [2.932, 4.297, 9.951], [0.227, 9.345, 4.558], [4.064, 7.889, 2.224], [3.042, 0.16, 7.606], [5.668, 5.985, 1.433], [8.513, 3.965, 3.256], [6.11, 3.333, 1.338], [7.246, 1.375, 3.856], [2.484, 5.428, 7.255], [0.451, 6.223, 5.209], [4.701, 1.389, 4.914], [8.078, 9.127, 7.338], [0.979, 9.568, 10.645], [5.408, 0.248, 2.355], [7.66, 5.75, 8.5], [0.79, 3.031, 7.861], [9.712, 4.09, 5.801], [1.212, 7.556, 2.542], [8.857, 3.448, 8.373], [2.006, 3.642, 5.35], [0.213, 0.787, 6.438], [5.516, 5.168, 7.186], [7.049, 8.695, 1.586], [5.821, 0.157, 7.548], [3.905, 9.251, 0.047], [3.423, 6.47, 4.882], [8.523, 6.943, 5.868], [8.222, 9.492, 4.498], [5.83, 0.562, 10.119], [9.342, 6.969, 10.112], [0.469, 4.137, 2.833], [6.399, 6.701, 3.953], [2.466, 10.266, 2.183], [8.524, 0.844, 6.251], [6.932, 2.846, 6.016], [2.176, 1.236, 4.142], [6.398, 8.368, 9.587], [8.521, 3.917, 0.465], [8.81, 9.603, 10.205], [3.197, 1.469, 9.978], [8.285, 1.092, 8.989], [9.805, 9.857, 1.948], [0.522, 1.615, 1.023], [5.641, 7.842, 6.858], [10.06, 1.657, 3.432], [9.146, 6.388, 2.29], [4.642, 6.477, 9.928], [2.84, 8.218, 8.203], [0.293, 4.147, 0.181], [2.896, 9.312, 5.144], [0.27, 0.877, 9.234], [5.664, 9.699, 5.105], [1.752, 6.919, 0.036], [10.708, 5.83, 8.124], [3.641, 2.417, 1.864]], "Sn": [[9.906, 2.947, 1.816], [6.463, 0.776, 5.688], [9.86, 1.773, 7.825], [7.055, 3.961, 7.623], [10.157, 0.122, 0.173], [2.279, 8.539, 1.118], [4.588, 1.51, 8.547], [7.262, 10.122, 8.974], [4.543, 6.174, 3.296], [5.394, 7.973, 0.631], [9.702, 9.889, 5.958], [0.721, 4.74, 6.599], [6.959, 8.075, 5.286], [5.915, 6.728, 8.438]]}}, "structure_relaxed_by_dft": {"cubic_cell_side_angstrom": 10.759, "positions_angstrom": {"In": [[2.328, 3.232, 3.296], [1.686, 7.716, 4.621], [1.5, 9.771, 8.605], [7.673, 10.49, 2.58], [7.22, 2.247, 10.558], [1.523, 2.723, 9.925], [9.593, 4.963, 9.698], [8.787, 2.531, 4.808], [4.314, 4.26, 0.628], [9.328, 7.42, 7.972], [5.453, 2.397, 3.136], [3.907, 4.552, 5.994], [7.456, 5.107, 1.894], [9.396, 5.728, 4.345], [0.645, 0.089, 3.193], [2.207, 1.637, 6.213], [3.924, 10.462, 3.813], [4.019, 0.494, 0.81], [9.027, 8.064, 1.027], [4.069, 9.186, 6.812], [1.069, 5.674, 1.568], [2.591, 6.262, 9.058]], "O": [[3.063, 5.098, 2.181], [8.546, 1.282, 1.118], [5.944, 3.057, 9.067], [10.718, 8.922, 7.435], [3.817, 2.692, 7.161], [4.773, 4.203, 4.032], [2.93, 4.281, 9.926], [0.238, 9.341, 4.566], [4.064, 7.891, 2.231], [3.04, 0.159, 7.595], [5.674, 5.989, 1.423], [8.497, 3.958, 3.257], [6.106, 3.338, 1.328], [7.237, 1.373, 3.854], [2.488, 5.425, 7.239], [0.451, 6.208, 5.2], [4.686, 1.397, 4.9], [8.069, 9.123, 7.332], [0.97, 9.555, 10.64], [5.412, 0.242, 2.345], [7.645, 5.758, 8.511], [0.782, 3.028, 7.856], [9.697, 4.083, 5.804], [1.2, 7.561, 2.545], [8.847, 3.451, 8.373], [2.005, 3.634, 5.337], [0.215, 0.785, 6.437], [5.507, 5.166, 7.178], [7.045, 8.693, 1.573], [5.813, 0.162, 7.541], [3.9, 9.244, 0.039], [3.423, 6.462, 4.877], [8.513, 6.93, 5.877], [8.233, 9.475, 4.489], [5.821, 0.564, 10.114], [9.352, 6.963, 10.113], [0.458, 4.132, 2.843], [6.398, 6.704, 3.95], [2.468, 10.262, 2.174], [8.515, 0.845, 6.249], [6.918, 2.845, 6.023], [2.177, 1.225, 4.129], [6.385, 8.364, 9.576], [8.517, 3.912, 0.467], [8.798, 9.595, 10.196], [3.175, 1.445, 9.956], [8.271, 1.098, 8.978], [9.795, 9.846, 1.954], [0.528, 1.607, 1.035], [5.638, 7.838, 6.843], [10.051, 1.653, 3.439], [9.15, 6.375, 2.293], [4.633, 6.461, 9.925], [2.842, 8.208, 8.197], [0.302, 4.141, 0.194], [2.909, 9.292, 5.134], [0.253, 0.885, 9.232], [5.676, 9.703, 5.088], [1.771, 6.904, 0.047], [10.707, 5.825, 8.122], [3.638, 2.418, 1.844]], "Sn": [[9.897, 2.939, 1.82], [6.445, 0.789, 5.687], [9.845, 1.777, 7.816], [7.048, 3.969, 7.624], [10.144, 0.12, 0.176], [2.274, 8.534, 1.118], [4.577, 1.51, 8.539], [7.253, 10.117, 8.968], [4.543, 6.168, 3.292], [5.387, 7.971, 0.63], [9.701, 9.884, 5.957], [0.722, 4.733, 6.595], [6.963, 8.076, 5.28], [5.896, 6.727, 8.427]]}}, "run_times": ["melt and quench on the learned potential PET-MAD-S 1.6 (with VASP's single points, to correct its pressure), 6 runs (97 to 102 atoms): 2,914 to 6,738 s each on 16 vCPUs (AMD EPYC).", "r²SCAN+rVV10 relaxation in VASP, 6 runs (97 to 102 atoms): 578 to 2,314 s each on 16 vCPUs (AMD EPYC).", "r²SCAN response to a field in VASP, 4 runs (97 to 102 atoms): 1,902 to 4,080 s each on 16 vCPUs (AMD EPYC, Intel Xeon).", "r²SCAN+rVV10 force constants in VASP, 4 runs (97 to 102 atoms): 699 to 1,230 s each on 16 vCPUs (AMD EPYC).", "r²SCAN+rVV10 elastic constants in VASP, 6 runs (97 to 102 atoms): 1,122 to 2,299 s each on 16 vCPUs (AMD EPYC, Intel Xeon).", "HSE06 levels in VASP, 4 runs (97 to 102 atoms): 212 to 352 s each on 16 vCPUs (AMD EPYC, Intel Xeon).", "r²SCAN optical spectrum in VASP, 4 runs (97 to 102 atoms): 1,245 to 2,155 s each on 16 vCPUs (AMD EPYC, Intel Xeon)."]}